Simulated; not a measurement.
{"formula": "Pt3In", "space_group": "P6_3/mmc", "property": "plasma frequency and Fermi velocity", "method": {"name": "r²SCAN", "program": "The DFT code and BoltzTraP2 26.3.1", "known_error": "In our tests on 28 metals, its plasma frequencies missed the measured ones by 13% in the median and were mostly too high, most of all in the magnets Fe and FeSn, at 1.7 and 2.6 times the measured."}, "notes": ["BoltzTraP2 interpolated the bands from 840 irreducible k-points. The sums over the Fermi surface are at 300 K, without spin–orbit coupling. The plasma frequency is Drude's, unscreened. All electrons are taken to have one mean free path λ, which isn't calculated. Correlations that make electrons heavier are left out."], "values": {"plasma_frequency_eV": 3.8, "rms_fermi_velocity_1e5_m_per_s": 3.26, "resistivity_times_mean_free_path_1e-16_ohm_m2": 12.6, "lowest_plasma_frequency_eV": 3.18, "highest_plasma_frequency_eV": 4.79, "resistivity_times_mean_free_path_along_best_axis_1e-16_ohm_m2": 8.71, "resistivity_times_mean_free_path_along_worst_axis_1e-16_ohm_m2": 16.2}, "structure": {"cell": {"a": 5.703, "c": 4.618}, "sites": [["Pt", "6h", 0.8361, 0.6722, 0.25], ["In", "2c", "1/3", "2/3", 0.25]], "relaxed_in": "r²SCAN", "starting_structure": "a calculated one from the Alexandria database"}, "ground_state": {"method": "r²SCAN", "program": "dft", "energy_above_hull_meV_per_atom": 51, "magnetic_order": "none"}, "notes_on_the_results": {"notes": ["The plasma frequency is 3.18 eV in the ab plane and 4.79 along c, with a root mean square of 3.80. On their own k-mesh, these sums have 0.84 states per eV and atom at the Fermi level.", "The resistivity times λ is 16.2 × 10⁻¹⁶ Ω m² in the ab plane and 8.71 along c, with a harmonic mean of 12.6.", "The remaining notes are on the crystal's structure and ground state.", "The crystal lies 51 meV per atom above another structure of this formula, a measured one (COD 9009698) in space group Pm-3m."]}, "run_times": {"this_property": ["r²SCAN single point with band energies, 2 runs (8 atoms, 441 k-points): 15 s (bands at 60 k-points) and 21 s (bands at 152 k-points) on 4 vCPUs (Intel Xeon).", "r²SCAN single point with band energies, 5 runs (8 atoms, 441 k-points): from 9 s (bands at 330 k-points) to 15 s (bands at 840 k-points) on 16 vCPUs (Intel Xeon), summing to 58 s.", "BoltzTraP2, band interpolation and Boltzmann transport, 4 runs (8 atoms, 7 bands): from 8 s (60 irreducible k-points) to 17 s (840 irreducible k-points) on 4 vCPUs (Intel Xeon), summing to 46 s.", "Together these used 21 vCPU-minutes."]}}